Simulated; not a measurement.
{"series": "Loss of PMe3 from B(PMe3)Z3 as a neutral molecule, in the gas", "what_changes": "the ligand Z, which stays", "about": "These values are gathered from the members' own records, and the series may have further members that aren't given here. A pair of members is compared in the methods that have both. The methods disagree on it if two put it in opposite orders, each by more than any stated margin, and it's otherwise too close to tell if one is within that margin. Signs are counted likewise. A percentage is null where the mean size is within the margin. Agreement between methods doesn't show that they're right.", "quantities": [{"quantity": "the reaction's enthalpy at 298 K, in kJ/mol", "methods_and_checks": ["Single points, in Gaussian bases, on PBE0-D3(BJ) structures, with shared vibrational and spin–orbit terms. CCSD(T) is in a triple-zeta basis, with MP2's correction to quadruple zeta. A member may never have been made. The check that follows covers only the members that are marked as within it. On 25 measured binding enthalpies of neutral ligands (mostly CO on transition metals, and amines and ethers on group 13), ωB97M-V is off by a mean of 13 kJ/mol (12%), and misses the marks that were set beforehand."], "members": [{"member": "BH3(PMe3) (Z = H)", "note": "It's within the check.", "ωB97M-V": 162.6, "PBE0-D3(BJ)": 186.6, "r²SCAN-D4": 184.7, "ωB97M(2)": 162.6, "CCSD(T)": 156.2}, {"member": "BMe3(PMe3) (Z = Me)", "note": "It's within the check.", "ωB97M-V": 68.1, "PBE0-D3(BJ)": 84.4, "r²SCAN-D4": 76.3, "ωB97M(2)": 71.8, "CCSD(T)": 72.7}, {"member": "BF3(PMe3) (Z = F)", "note": "It's within the check.", "ωB97M-V": 63.4, "PBE0-D3(BJ)": 75.1, "r²SCAN-D4": 74.8, "ωB97M(2)": 61.9, "CCSD(T)": 57.1}, {"member": "BCl3(PMe3) (Z = Cl)", "note": "It's within the check.", "ωB97M-V": 120.8, "PBE0-D3(BJ)": 135.8, "r²SCAN-D4": 126.5, "ωB97M(2)": 121.2, "CCSD(T)": 119.7}, {"member": "BBr3(PMe3) (Z = Br)", "note": "It's within the check.", "ωB97M-V": 145.8, "PBE0-D3(BJ)": 161.3, "r²SCAN-D4": 148.9, "ωB97M(2)": 147.9, "CCSD(T)": 147.4}], "agreement": {"margin": 4.0, "all methods": {"on_each_member's_sign": {"agree": 5, "disagree": 0}, "on_each_pair's_order": {"agree": 9, "disagree": 0, "too_close_to_tell": 1}}, "PBE0-D3(BJ) against ωB97M-V": {"on_each_member's_sign": {"agree": 5, "disagree": 0}, "on_each_pair's_order": {"agree": 10, "disagree": 0}, "mean_difference": 16.5, "mean_absolute_difference_as_percent_of_the_mean_size": 14.7, "mean_absolute_difference_in_changes_between_members_as_percent_of_their_mean_size": 9.4}, "r²SCAN-D4 against ωB97M-V": {"on_each_member's_sign": {"agree": 5, "disagree": 0}, "on_each_pair's_order": {"agree": 9, "disagree": 0, "too_close_to_tell": 1}, "mean_difference": 10.1, "mean_absolute_difference_as_percent_of_the_mean_size": 9.0, "mean_absolute_difference_in_changes_between_members_as_percent_of_their_mean_size": 15.8}, "ωB97M(2) against ωB97M-V": {"on_each_member's_sign": {"agree": 5, "disagree": 0}, "on_each_pair's_order": {"agree": 10, "disagree": 0}, "mean_difference": 0.94, "mean_absolute_difference_as_percent_of_the_mean_size": 1.4, "mean_absolute_difference_in_changes_between_members_as_percent_of_their_mean_size": 4.5}, "CCSD(T) against ωB97M-V": {"on_each_member's_sign": {"agree": 5, "disagree": 0}, "on_each_pair's_order": {"agree": 10, "disagree": 0}, "mean_difference": -1.52, "mean_absolute_difference_as_percent_of_the_mean_size": 3.6, "mean_absolute_difference_in_changes_between_members_as_percent_of_their_mean_size": 10.8}}}, {"quantity": "the length of the bond that breaks, in Å", "methods_and_checks": ["Relaxed in PBE0-D3(BJ), in the DFT code. On 33 measured gas-phase bond lengths, PBE0-D3(BJ) is off by a mean of 0.009 Å (0.5%), and passes the marks that were set beforehand."], "members": [{"member": "BH3(PMe3) (Z = H)", "PBE0-D3(BJ)": 1.893}, {"member": "BMe3(PMe3) (Z = Me)", "PBE0-D3(BJ)": 1.961}, {"member": "BF3(PMe3) (Z = F)", "PBE0-D3(BJ)": 2.059}, {"member": "BCl3(PMe3) (Z = Cl)", "PBE0-D3(BJ)": 1.958}, {"member": "BBr3(PMe3) (Z = Br)", "PBE0-D3(BJ)": 1.942}]}]}